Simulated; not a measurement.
{"formula": "MgCdSn2As4", "space_group": "I-4", "property": "electric field gradients and quadrupole couplings", "method": {"name": "r²SCAN+rVV10", "program": "dft", "known_error": "In our tests on 74 crystals, 83 quadrupole couplings of various elements lay typically 10% from the measured ones, and within 25% four times in five, though small ones can be far off."}, "notes": ["The gradients are for atoms at rest. Vzz is the tensor's principal value of largest size. A coupling is the size of eQVzz/h, for the isotope's tabulated quadrupole moment Q (Stone, IAEA, INDC(NDS)-0833, 2021). A site's number counts its element's sites in the structure's order.", "Spin–orbit coupling is left out, which can move the gradients at and beside Sn. In our tests it moved some heavy elements' by next to nothing, and Bi's in Bi₂Se₃ by over half."], "caution": "The crystal's structure or ground state is in some doubt; see the notes after the results.", "structure": {"cell": {"a": 6.095, "c": 11.903}, "sites": [["Mg", "2a", 0, 0, 0], ["Cd", "2c", 0, 0.5, 0.25], ["Sn", "2b", 0, 0, 0.5], ["Sn", "2d", 0, 0.5, 0.75], ["As", "8g", 0.2469, 0.252, 0.8765]], "relaxed_in": "r²SCAN+rVV10", "starting_structure": "a calculated one from the Open Quantum Materials Database"}, "values": {"sites": {"Mg": {"Vzz_1e21_V_per_m2": 0.37, "asymmetry": 0.0, "isotope": "25Mg", "quadrupole_coupling_size_MHz": 1.8, "highest_NQR_line_MHz": 0.541}, "Cd": {"Vzz_1e21_V_per_m2": 1.58, "asymmetry": 0.0}, "Sn1": {"Vzz_1e21_V_per_m2": 0.68, "asymmetry": 0.0}, "Sn2": {"Vzz_1e21_V_per_m2": -0.161, "asymmetry": 0.0}, "As": {"Vzz_1e21_V_per_m2": -18.3, "asymmetry": 0.66, "Vzz_axis": "at 27° to its shortest bond (to Mg)", "isotope": "75As", "quadrupole_coupling_size_MHz": 138, "highest_NQR_line_MHz": 73.7}}}, "ground_state": {"method": "r²SCAN+rVV10", "program": "dft", "energy_above_hull_meV_per_atom": 0, "magnetic_order": "none"}, "notes_on_the_results": {"notes": ["By Löwdin's projections, As's p orbital along the axis of Vzz holds 1.64 electrons, and the two across it 1.23 each on average. These counts move charge from anions to cations, so they compare only between sites with like neighbours, and to about 0.03 electron. They can explain a change of tens of percent in a gradient, but no smaller one.", "The remaining notes are on the crystal's structure and ground state.", "At its size, the gap in r²SCAN+rVV10 is typically 20 to 40% too narrow, by our tests, and can be under half the real one."]}, "run_times": {"this_property": ["r²SCAN+rVV10 single point with electric field gradients (8 atoms, 200 k-points): 42 s on 4 vCPUs (Intel Xeon).", "r²SCAN+rVV10 single point (8 atoms, 200 k-points): 67 s on 4 vCPUs (Intel Xeon).", "Together these used 7.3 vCPU-minutes."]}}